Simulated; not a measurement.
{"formula": "MgCuGa5", "space_group": "P4/mmm", "property": "electric field gradients and quadrupole couplings", "method": {"name": "r²SCAN", "program": "dft", "known_error": "In our tests on 74 crystals, 83 quadrupole couplings of various elements lay typically 10% from the measured ones, and within 25% four times in five, though small ones can be far off."}, "notes": ["The gradients are for atoms at rest. Vzz is the tensor's principal value of largest size. A coupling is the size of eQVzz/h, for the isotope's tabulated quadrupole moment Q (Stone, IAEA, INDC(NDS)-0833, 2021). A site's number counts its element's sites in the structure's order."], "caution": "Some of these results are doubtful; see the notes after them.", "values": {"sites": {"Mg": {"Vzz_1e21_V_per_m2": 0.24, "asymmetry": 0.0, "isotope": "25Mg", "quadrupole_coupling_size_MHz": 1.13, "highest_NQR_line_MHz": 0.339}, "Cu": {"Vzz_1e21_V_per_m2": 0.56, "asymmetry": 0.0, "Vzz_axis": "along c", "isotope": "63Cu", "quadrupole_coupling_size_MHz": 2.97, "highest_NQR_line_MHz": 1.49}, "Ga1": {"Vzz_1e21_V_per_m2": 1.62, "asymmetry": 0.0, "isotope": "69Ga", "quadrupole_coupling_size_MHz": 6.7, "highest_NQR_line_MHz": 3.35}, "Ga2": {"Vzz_1e21_V_per_m2": 6.57, "asymmetry": 0.38, "isotope": "69Ga", "quadrupole_coupling_size_MHz": 27.2, "highest_NQR_line_MHz": 13.9}}}, "structure": {"cell": {"a": 4.233, "c": 6.662}, "sites": [["Mg", "1a", 0, 0, 0], ["Cu", "1b", 0, 0, 0.5], ["Ga", "1c", 0.5, 0.5, 0], ["Ga", "4i", 0, 0.5, 0.2921]], "relaxed_in": "r²SCAN", "starting_structure": "a calculated one from the Alexandria database"}, "ground_state": {"method": "r²SCAN", "program": "dft", "energy_above_hull_meV_per_atom": 86, "magnetic_order": "none"}, "notes_on_the_results": {"notes": ["At Cu, a coarser mesh of k-points changes the gradient by 18%.", "By Löwdin's projections, Cu's d orbitals hold 9.68 electrons, and dxy + dx²−y² − (dxz + dyz)/2 − dz² is −0.02, with z along the axis of Vzz. These counts move charge from anions to cations, so they compare only between sites with like neighbours, and to about 0.03 electron. A positive imbalance makes Vzz more positive, but uneven p orbitals, which aren't counted, often outweigh it.", "At Mg, Ga1 and Ga2, a coarser mesh of k-points may change the gradient by up to a quarter, or by 0.04 × 10²¹ V/m² where it is small."]}, "run_times": {"this_property": ["r²SCAN single point with electric field gradients (7 atoms, 3,200 k-points): 9 s on 16 vCPUs (AMD EPYC).", "r²SCAN single point with electric field gradients (7 atoms, 1,536 k-points): 33 s on 4 vCPUs (Intel Xeon).", "r²SCAN single point (7 atoms, 720 k-points): 32 s on 4 vCPUs (Intel Xeon).", "Together these used 6.7 vCPU-minutes."]}}